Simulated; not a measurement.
{"formula": "Ba3Zn2Al4", "space_group": "P-6m2", "property": "relaxed structure and formation energy", "method": {"name": "r²SCAN", "program": "dft", "known_error": "On alloys and other crystals with few anions or none in our tests, it missed measured formation enthalpies by 0.05 eV per atom and volumes by 1.5% on average. Its competing phases and elements may have used any of our builds. Put on one zero, their energies agreed within 0.13 meV per atom in nine of ten, but about one magnetic run in fifty ended in another state."}, "notes": ["A learned potential took the relaxation's first steps, and DFT finished it. No distortion of lower symmetry was looked for, except any that an order of spins or orbitals brings, so the crystal may be unstable against one.", "The hull is built from a list of measured and predicted phases of these elements, in the same method. Most of those were relaxed by a learned potential and then loosely by DFT, which in a few left the potential's cell as it was.", "The states at the Fermi level are averaged over about 0.1 eV.", "A label such as Ba1 counts that element's sites, in the structure's order.", "The formation energy is relative to bcc Ba, hcp Zn and fcc Al.", "Our list of phases has no other structure of this formula, so none was compared."], "caution": "Some of these results are doubtful; see the notes after them.", "structure": {"cell": {"a": 4.527, "c": 31.068}, "sites": [["Ba", "2g", 0, 0, 0.0813], ["Ba", "2g", 0, 0, 0.2506], ["Ba", "2g", 0, 0, 0.4148], ["Zn", "1c", "1/3", "2/3", 0], ["Zn", "1e", "2/3", "1/3", 0], ["Zn", "2h", "1/3", "2/3", 0.3326], ["Al", "1d", "1/3", "2/3", 0.5], ["Al", "1f", "2/3", "1/3", 0.5], ["Al", "2h", "1/3", "2/3", 0.1652], ["Al", "2i", "2/3", "1/3", 0.1655], ["Al", "2i", "2/3", "1/3", 0.3327]], "relaxed_in": "r²SCAN", "before_relaxation": {"source": "a calculated one from the Alexandria database", "space_group": "P-6m2", "cell": {"a": 4.536, "c": 31.168}, "sites": [["Ba", "2g", 0, 0, 0.0818], ["Ba", "2g", 0, 0, 0.2501], ["Ba", "2g", 0, 0, 0.4156], ["Zn", "1c", "1/3", "2/3", 0], ["Zn", "1e", "2/3", "1/3", 0], ["Zn", "2h", "1/3", "2/3", 0.3329], ["Al", "1d", "1/3", "2/3", 0.5], ["Al", "1f", "2/3", "1/3", 0.5], ["Al", "2h", "1/3", "2/3", 0.1653], ["Al", "2i", "2/3", "1/3", 0.1659], ["Al", "2i", "2/3", "1/3", 0.333]]}}, "values": {"formation_energy_eV_per_atom": -0.231, "energy_above_hull_meV_per_atom": 60, "cohesive_energy_eV_per_atom": 2.83, "band_gap_eV": 0.0, "states_at_fermi_level_per_eV_per_atom": 0.54, "unenhanced_sommerfeld_coefficient_mJ_per_K2_per_mol_of_atoms": 1.27, "density_g_per_cm3": 3.92, "volume_Å3_per_atom": 30.64, "magnetic_order": "ferrimagnetic", "kind_of_order_is_decided_in_this_method": false, "net_moment_μB_per_formula_unit": 0.19, "dimensions_of_bonding": 3, "is_polar": false, "nearest_neighbours_Å": {"Al–Al": 2.61, "Zn–Al": 2.61, "Zn–Zn": 2.61, "Ba–Zn": 3.63}, "neighbours": {"Ba1": "6 Zn at 3.63 Å and 6 Al (3 at 3.69 and 3 at 3.70 Å)", "Ba2 and Ba3": "3 Zn at 3.65 Å, 9 Al at 3.65 to 3.72 Å and 6 Ba at 4.53 Å", "Zn1 and Zn2": "3 Zn at 2.61 Å and 6 Ba at 3.63 Å", "Zn3": "3 Al at 2.61 Å and 6 Ba at 3.65 Å", "Al1, Al2, Al3 and Al4": "3 Al at 2.61 Å and 6 Ba at 3.69 to 3.72 Å", "Al5": "3 Zn at 2.61 Å and 6 Ba at 3.65 Å"}, "lowest_mixture_of_other_formulas": [{"formula": "Ba7Al10", "space_group": "R-3m", "share_of_atoms": 0.675, "formation_energy_eV_per_atom": -0.299, "structure_is_from": "the Materials Project"}, {"formula": "Ba2Zn9Al", "space_group": "C2", "share_of_atoms": 0.286, "formation_energy_eV_per_atom": -0.272, "structure_is_from": "our own calculations"}, {"formula": "BaZnAl3", "space_group": "I4mm", "share_of_atoms": 0.04, "formation_energy_eV_per_atom": -0.29, "structure_is_by_analogy": true}], "energy_above_that_mixture_meV_per_atom": 60}, "notes_on_the_results": {"notes": ["Another order lies about as low in the rougher runs, and the net moment is small, so the kind of order isn't decided.", "DFT often gives a metal weak moments that the real one lacks, so this one's may not be real."]}, "run_times": {"relaxation_and_ground_state": ["The learned potential PET-MAD, first guess at the structure, which DFT may not use (18 atoms): 13 s on 4 vCPUs (AMD EPYC).", "r²SCAN single point, 2 runs (18 atoms): 24 s (128 k-points, light settings) and 58 s (25 k-points, spin-polarised) on 4 vCPUs (Intel Xeon).", "r²SCAN single point, 4 runs (18 atoms): from 17 s (242 k-points) to 65 s (242 k-points, spin-polarised) on 16 vCPUs (Intel Xeon), summing to 3.0 min.", "r²SCAN relaxation, 3 runs (18 atoms): from 18 s (128 k-points, 4 steps) to 2.0 min (128 k-points, spin-polarised, 7 steps) on 16 vCPUs (Intel Xeon), summing to 2.8 min.", "r²SCAN single point with band energies (18 atoms, 242 k-points, bands at 74 k-points, spin-polarised): 2.3 min on 16 vCPUs (Intel Xeon).", "Together these used 2.3 vCPU-hours."]}}